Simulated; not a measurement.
{"material": "amorphous Y₅₈Ta₄₂ oxide", "family": "amorphous high-κ oxides", "design": {"base": "Ta", "second": "Y", "second_percent": 58, "third": null, "third_percent": 0, "fourth": null, "fourth_percent": 0, "nitrogen": 0}, "nominal_atomic_percent": {"O": 65.75, "Ta": 14.38, "Y": 19.86}, "method": "One cell of this glass, which learned potentials quenched from the melt and DFT then relaxed. One cell's values scatter about the glass's. Springs kept the hot anions from pairing. So fast a quench leaves more disorder than a real glass has, and the composition may really crystallise or unmix. VASP then calculated the cells in r²SCAN+rVV10 at one k-point, without spin. A cell counts as relaxed if no force is over 0.15 eV/Å. A learned potential proposes how the ions follow a strain or a field, and directions in which it slides are pinned. That can leave one cell's modulus a fifth too high. The moduli are Voigt's averages, an upper bound. Neighbours are counted within 1.32 times the cation's usual distance to its three nearest anions, and their means are over the cations. The mean bond length averages each kind of bond's median. The formation energy is from the elements' crystals and molecules, whose runs had their own cutoff and k-meshes, with no correction. The electrons' responses are plain r²SCAN's. The spectrum is of independent electrons on a finer mesh, with the empty bands raised by HSE06's shift. Tauc's line is fitted where α is 30,000 to 200,000 per cm, and no gap is given where it ends well below the cells' lowest transitions. The index is at 633 nm, from ε∞ in a finite field, with that spectrum's dispersion.", "check_against_measurements": {"summary": "Against measurements on dense films and bulk glasses of oxides and oxynitrides, this method's mean error, and its root-mean-square error in a change, were: density 1% low and 5% (45 cases); Young's modulus 18% low and 21% (29 cases); index 1% high and 3% (34 cases); dielectric constant κ 3% low and 37% (76 cases); Tauc gap 13% low and 23% (31 cases, and 1 with no value). Over amorphous materials of all sorts, they were 1% high and 2% for 50 bond lengths, and 1% high and 13% for 53 coordination numbers. No formation energy or thermal conductivity was compared.", "properties": {"density": {"bar": "met", "least_change_taken_as_resolved": "12%"}, "Young's modulus": {"bar": "missed, with an error in a change of 21% (23% among films), against a bar of 11% and 64% for predicting no change", "least_change_taken_as_resolved": "26%"}, "refractive index": {"bar": "missed, with an error in a change of 4.1% among films, against a bar of 3.5% and 19% for predicting no change", "least_change_taken_as_resolved": "7%"}, "dielectric constant κ": {"bar": "missed, with an error in a change of 37% (45% among films), against a bar of 15% and 90% for predicting no change", "least_change_taken_as_resolved": "57%"}, "Tauc gap": {"bar": "missed, with an error in a change of 23%, against a bar of 9% and 39% for predicting no change", "least_change_taken_as_resolved": "26%"}, "mean bond length": {"bar": "missed, with an error in a change of 2.7% among films, against a bar of 2% and 22% for predicting no change", "least_change_taken_as_resolved": "4%"}, "mean coordination number": {"bar": "missed, with an error in a change of 13% (15% among films), against a bar of 10% and 69% for predicting no change", "least_change_taken_as_resolved": "17%"}}}, "atoms_in_the_cell": {"O": 65, "Ta": 14, "Y": 20}, "density_g_per_cm3": 6.314, "youngs_modulus_gpa": 90.558, "mean_coordination": 6.265, "mean_bond_length_angstrom": 2.188, "formation_energy_ev_per_atom": -3.498, "static_dielectric_constant": 18.252, "refractive_index": 2.001, "tauc_gap_ev": 5.066, "bulk_modulus_gpa": 96.189, "shear_modulus_gpa": 33.712, "electronic_dielectric_constant": 3.873, "hse06_gap_between_levels_at_gamma_ev": 4.732, "failures": [], "structure_from_the_learned_potential": {"cubic_cell_side_angstrom": 11.21, "positions_angstrom": {"O": [[3.032, 4.11, 2.779], [2.214, 8.252, 3.319], [1.767, 2.437, 5.203], [1.149, 0.099, 10.693], [0.809, 5.371, 0.974], [10.349, 2.861, 5.602], [10.614, 8.851, 6.571], [7.723, 9.869, 6.278], [9.783, 2.01, 11.162], [2.12, 8.93, 9.48], [5.268, 5.86, 4.952], [1.952, 5.758, 4.948], [4.917, 1.598, 8.271], [5.08, 4.053, 7.34], [4.445, 8.918, 1.187], [8.301, 1.569, 3.313], [10.556, 5.267, 6.255], [10.295, 6.82, 3.335], [4.436, 0.158, 2.503], [6.053, 5.205, 9.517], [2.43, 7.867, 6.823], [5.841, 2.547, 10.9], [10.368, 0.124, 1.895], [0.908, 2.09, 2.096], [9.447, 3.748, 2.153], [3.443, 3.69, 9.61], [1.43, 10.592, 7.496], [1.03, 2.861, 10.785], [2.189, 1.752, 8.166], [6.871, 0.38, 0.98], [10.999, 0.101, 4.928], [4.974, 4.961, 0.955], [0.883, 5.192, 9.596], [7.437, 1.941, 6.094], [2.054, 4.195, 7.141], [8.053, 9.208, 1.166], [6.369, 0.15, 4.31], [9.538, 0.442, 7.159], [7.218, 3.997, 4.323], [4.767, 2.463, 4.663], [3.063, 6.635, 0.197], [0.051, 8.224, 1.28], [7.527, 6.27, 2.982], [9.509, 6.488, 10.886], [7.147, 10.102, 9.104], [8.06, 4.394, 11.116], [4.641, 6.844, 2.752], [1.994, 10.774, 2.564], [8.833, 5.152, 8.593], [10.991, 2.909, 8.292], [9.364, 9.584, 4.031], [7.319, 2.711, 8.685], [5.104, 8.407, 9.368], [11.159, 7.636, 8.738], [5.961, 2.521, 2.371], [3.39, 2.11, 1.004], [6.61, 7.151, 0.117], [5.737, 8.007, 6.24], [6.723, 8.756, 3.919], [5.347, 10.393, 7.087], [0.217, 4.296, 3.756], [4.59, 11.153, 10.752], [4.157, 9.498, 4.513], [8.199, 6.521, 5.64], [7.671, 7.463, 8.533]], "Ta": [[6.73, 2.209, 4.378], [1.53, 3.556, 8.954], [3.51, 9.684, 2.673], [7.725, 5.876, 10.039], [1.227, 8.759, 7.854], [5.482, 3.404, 9.024], [0.162, 1.202, 0.572], [5.053, 1.262, 0.823], [6.299, 8.705, 8.09], [5.899, 9.885, 5.324], [0.851, 4.317, 5.559], [6.767, 6.924, 4.564], [4.789, 6.813, 0.885], [9.627, 10.248, 5.839]], "Y": [[2.754, 4.223, 0.561], [2.838, 11.17, 9.337], [3.513, 7.278, 5.107], [9.068, 7.424, 1.567], [7.957, 10.637, 2.702], [9.034, 3.311, 7.382], [9.277, 5.052, 4.012], [10.398, 4.309, 11.205], [9.585, 6.873, 7.419], [6.32, 9.603, 11.11], [0.44, 1.268, 6.823], [2.866, 1.928, 3.165], [5.101, 4.537, 3.125], [3.698, 2.633, 6.64], [1.092, 6.226, 2.885], [6.95, 0.715, 7.879], [0.919, 7.232, 10.72], [0.166, 9.587, 2.937], [7.859, 2.567, 1.083], [10.483, 2.067, 3.552]]}}, "structure_relaxed_by_dft": {"cubic_cell_side_angstrom": 11.207, "positions_angstrom": {"O": [[3.0, 4.143, 2.774], [2.222, 8.238, 3.307], [1.771, 2.435, 5.2], [1.153, 0.089, 10.686], [0.802, 5.376, 0.964], [10.366, 2.861, 5.612], [10.619, 8.849, 6.567], [7.707, 9.884, 6.281], [9.776, 2.003, 11.168], [2.129, 8.928, 9.465], [5.272, 5.829, 4.962], [1.975, 5.737, 4.952], [4.908, 1.585, 8.268], [5.078, 4.044, 7.336], [4.476, 8.921, 1.207], [8.299, 1.584, 3.3], [10.559, 5.28, 6.242], [10.337, 6.846, 3.342], [4.425, 0.167, 2.494], [6.041, 5.194, 9.525], [2.433, 7.865, 6.795], [5.834, 2.55, 10.895], [10.355, 0.117, 1.913], [0.896, 2.091, 2.092], [9.448, 3.768, 2.148], [3.456, 3.675, 9.611], [1.429, 10.588, 7.476], [1.03, 2.848, 10.789], [2.183, 1.744, 8.169], [6.862, 0.378, 0.985], [10.969, 0.111, 4.926], [4.97, 4.972, 0.967], [0.91, 5.184, 9.605], [7.427, 1.95, 6.092], [2.048, 4.175, 7.15], [8.067, 9.208, 1.162], [6.377, 0.16, 4.302], [9.523, 0.446, 7.169], [7.239, 4.004, 4.311], [4.758, 2.471, 4.65], [3.054, 6.653, 0.238], [0.043, 8.243, 1.259], [7.55, 6.286, 2.974], [9.506, 6.482, 10.869], [7.136, 10.087, 9.094], [8.059, 4.39, 11.101], [4.673, 6.855, 2.784], [1.974, 10.778, 2.592], [8.817, 5.148, 8.574], [10.98, 2.907, 8.293], [9.35, 9.565, 4.037], [7.314, 2.696, 8.686], [5.09, 8.392, 9.383], [11.15, 7.637, 8.731], [5.955, 2.523, 2.367], [3.389, 2.13, 1.012], [6.615, 7.153, 0.113], [5.741, 7.999, 6.22], [6.711, 8.753, 3.926], [5.33, 10.369, 7.089], [0.221, 4.288, 3.756], [4.586, 11.149, 10.75], [4.133, 9.529, 4.519], [8.204, 6.525, 5.639], [7.66, 7.461, 8.533]], "Ta": [[6.726, 2.213, 4.366], [1.525, 3.534, 8.96], [3.497, 9.685, 2.682], [7.717, 5.882, 10.029], [1.228, 8.752, 7.834], [5.471, 3.394, 9.029], [0.159, 1.185, 0.575], [5.049, 1.261, 0.83], [6.272, 8.693, 8.084], [5.893, 9.886, 5.31], [0.859, 4.306, 5.564], [6.759, 6.911, 4.56], [4.797, 6.835, 0.897], [9.613, 10.244, 5.845]], "Y": [[2.761, 4.245, 0.549], [2.846, 11.147, 9.327], [3.527, 7.262, 5.093], [9.087, 7.423, 1.56], [7.987, 10.645, 2.69], [9.019, 3.308, 7.372], [9.294, 5.085, 4.021], [10.387, 4.304, 0.01], [9.579, 6.869, 7.415], [6.337, 9.61, 11.104], [0.428, 1.262, 6.823], [2.846, 1.932, 3.161], [5.085, 4.531, 3.129], [3.706, 2.622, 6.635], [1.131, 6.19, 2.882], [6.958, 0.703, 7.866], [0.914, 7.236, 10.712], [0.166, 9.551, 2.959], [7.853, 2.58, 1.078], [10.473, 2.077, 3.546]]}}, "run_times": ["melt and quench on the learned potential PET-MAD-S 1.6 (with VASP's single points, to correct its pressure), 6 runs (99 to 100 atoms): 2,958 to 6,740 s each on 4 vCPUs (AMD EPYC, Intel Xeon).", "r²SCAN+rVV10 relaxation in VASP, 6 runs (99 to 100 atoms): 311 to 1,759 s each on 16 vCPUs (AMD EPYC, Intel Xeon).", "r²SCAN response to a field in VASP, 4 runs (99 to 100 atoms): 2,171 to 2,618 s each on 16 vCPUs (AMD EPYC).", "r²SCAN+rVV10 force constants in VASP, 4 runs (99 to 100 atoms): 474 to 884 s each on 16 vCPUs (AMD EPYC, Intel Xeon).", "r²SCAN+rVV10 elastic constants in VASP, 6 runs (99 to 100 atoms): 927 to 1,880 s each on 16 vCPUs (AMD EPYC, Intel Xeon).", "HSE06 levels in VASP, 4 runs (99 to 100 atoms): 253 to 448 s each on 16 vCPUs (AMD EPYC).", "r²SCAN optical spectrum in VASP, 4 runs (99 to 100 atoms): 838 to 1,504 s each on 16 vCPUs (AMD EPYC)."]}